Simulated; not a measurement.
{"series": "on α-cristobalite SiO₂(101) with 4.9 single silanols per nm²: first AlMe₃ monomer binds at O–H and loses Me as CH₄; then H₂O replaces the grafted group's Me with OH, releasing CH₄ (twice); and in this step MCl₄ binds at the grafted group's O–H and loses Cl as HCl", "what_changes": "the central atom M", "about": "These values are gathered from the members' own records, and the series may have further members that aren't given here. A pair of members is compared in the methods that have both. The methods disagree on it if two put it in opposite orders, each by more than any stated margin, and it's otherwise too close to tell if one is within that margin. Signs are counted likewise. A percentage is null where the mean size is within the margin. Agreement between methods doesn't show that they're right.", "quantities": [{"quantity": "the barrier from the lowest earlier minimum on the surface to the saddle, in eV", "methods_and_checks": ["Plane-wave PAW DFT on slabs in VASP 6.6.1, with no zero-point terms. A learned potential proposed the structures, r²SCAN+rVV10 converged them, and any other method is a single point on those. This sort of step missed our check against measurements. Against 4 measured apparent activation energies, of silanes with silica's OH and of water with Al–CH₃, with zero-point terms added, r²SCAN+rVV10 was off by 0.27 eV on average (31% of their mean size), and too low in 2. On the same structures the error was 0.26 eV (30%) in HSE06-D3(BJ), 0.28 eV (33%) in rev-vdW-DF2, 0.48 eV (56%) in RPBE. Of 5 differences over 0.3 eV between those cases, r²SCAN+rVV10 had the right sign in 3, and was off by 0.45 eV (55%) on average. One reference was measured in supercritical CO₂, and one is our slope through two measured rates. No barrier of a metal precursor, or on a nitride, was checked. As a rough test of energies, one molecule's ligand exchanges in r²SCAN+rVV10 released this share of a whole cycle's measured heat, which includes the film's condensation: 72% for Al₂O₃. These checks, and any counts of repeated searches, are from calculations in our DFT code, another code. On our DFT code's structures for 81 cases, VASP's barriers and energies differed from that code's by a mean 0.016 eV in r²SCAN+rVV10 (1.4% of their mean size), by 0.009 eV or less in HSE06-D3(BJ) and RPBE (under 1%), and by 0.031 eV in rev-vdW-DF2 (3%). In the 38 quickest of 64 cases that were repeated whole, r²SCAN+rVV10's values differed by a median 0.013 eV (1%). But three of those searches ended with another path or site, and had values up to fourfold, or 1.5 eV, apart. RPBE has no dispersion term, so can put a state that dispersion binds, as it does a large adsorbed molecule, far too high. The methods' agreement is therefore also counted without it."], "members": [{"member": "Si", "note": "Its own record lists a doubt. It counts from a metastable hydroxide, unlike some other steps on grafted hydroxides, so a difference from those can be that of their forms.", "r²SCAN+rVV10": 0.31, "HSE06-D3(BJ)": 0.37, "rev-vdW-DF2": 0.28, "RPBE": 0.4}, {"member": "Ti", "note": "Its own record lists a doubt. It counts from a metastable hydroxide, unlike some other steps on grafted hydroxides, so a difference from those can be that of their forms. In such a lowest product the bridging O usually keeps an H, and the graft can gain a further bond to the surface, which the value includes.", "r²SCAN+rVV10": 0.75, "HSE06-D3(BJ)": 0.75, "rev-vdW-DF2": 0.63, "RPBE": 0.19}, {"member": "Zr", "note": "Its own record lists a doubt. It counts from a metastable hydroxide, unlike some other steps on grafted hydroxides, so a difference from those can be that of their forms. In such a lowest product the bridging O usually keeps an H, and the graft can gain a further bond to the surface, which the value includes.", "r²SCAN+rVV10": 1.07, "HSE06-D3(BJ)": 1.04, "rev-vdW-DF2": 0.98, "RPBE": 0.82}], "agreement": {"margin": 0.03, "all methods but RPBE": {"on_each_member's_sign": {"agree": 3, "disagree": 0}, "on_each_pair's_order": {"agree": 3, "disagree": 0}}, "all methods": {"on_each_member's_sign": {"agree": 3, "disagree": 0}, "on_each_pair's_order": {"agree": 2, "disagree": 1}}, "HSE06-D3(BJ) against r²SCAN+rVV10": {"on_each_member's_sign": {"agree": 3, "disagree": 0}, "on_each_pair's_order": {"agree": 3, "disagree": 0}, "mean_difference": 0.01, "mean_absolute_difference_as_percent_of_the_mean_size": 4.2, "mean_absolute_difference_in_changes_between_members_as_percent_of_their_mean_size": 11.8}, "rev-vdW-DF2 against r²SCAN+rVV10": {"on_each_member's_sign": {"agree": 3, "disagree": 0}, "on_each_pair's_order": {"agree": 3, "disagree": 0}, "mean_difference": -0.08, "mean_absolute_difference_as_percent_of_the_mean_size": 11.3, "mean_absolute_difference_in_changes_between_members_as_percent_of_their_mean_size": 11.8}, "RPBE against r²SCAN+rVV10": {"on_each_member's_sign": {"agree": 3, "disagree": 0}, "on_each_pair's_order": {"agree": 2, "disagree": 1}, "mean_difference": -0.24, "mean_absolute_difference_as_percent_of_the_mean_size": 42.3, "mean_absolute_difference_in_changes_between_members_as_percent_of_their_mean_size": 85.5}}}, {"quantity": "the largest rise on the whole way from the reactants to the products, any desorption included, in eV", "methods_and_checks": ["Plane-wave PAW DFT on slabs in VASP 6.6.1, with no zero-point terms. A learned potential proposed the structures, r²SCAN+rVV10 converged them, and any other method is a single point on those. This sort of step missed our check against measurements. Against 4 measured apparent activation energies, of silanes with silica's OH and of water with Al–CH₃, with zero-point terms added, r²SCAN+rVV10 was off by 0.27 eV on average (31% of their mean size), and too low in 2. On the same structures the error was 0.26 eV (30%) in HSE06-D3(BJ), 0.28 eV (33%) in rev-vdW-DF2, 0.48 eV (56%) in RPBE. Of 5 differences over 0.3 eV between those cases, r²SCAN+rVV10 had the right sign in 3, and was off by 0.45 eV (55%) on average. One reference was measured in supercritical CO₂, and one is our slope through two measured rates. No barrier of a metal precursor, or on a nitride, was checked. As a rough test of energies, one molecule's ligand exchanges in r²SCAN+rVV10 released this share of a whole cycle's measured heat, which includes the film's condensation: 72% for Al₂O₃. These checks, and any counts of repeated searches, are from calculations in our DFT code, another code. On our DFT code's structures for 81 cases, VASP's barriers and energies differed from that code's by a mean 0.016 eV in r²SCAN+rVV10 (1.4% of their mean size), by 0.009 eV or less in HSE06-D3(BJ) and RPBE (under 1%), and by 0.031 eV in rev-vdW-DF2 (3%). In the 38 quickest of 64 cases that were repeated whole, r²SCAN+rVV10's values differed by a median 0.013 eV (1%). But three of those searches ended with another path or site, and had values up to fourfold, or 1.5 eV, apart. RPBE has no dispersion term, so can put a state that dispersion binds, as it does a large adsorbed molecule, far too high. The methods' agreement is therefore also counted without it."], "members": [{"member": "Si", "note": "Its own record lists a doubt. It counts from a metastable hydroxide, unlike some other steps on grafted hydroxides, so a difference from those can be that of their forms.", "r²SCAN+rVV10": 0.31, "HSE06-D3(BJ)": 0.37, "rev-vdW-DF2": 0.28, "RPBE": 0.63}, {"member": "Ti", "note": "Its own record lists a doubt. It counts from a metastable hydroxide, unlike some other steps on grafted hydroxides, so a difference from those can be that of their forms. In such a lowest product the bridging O usually keeps an H, and the graft can gain a further bond to the surface, which the value includes.", "r²SCAN+rVV10": 0.75, "HSE06-D3(BJ)": 0.75, "rev-vdW-DF2": 0.63, "RPBE": 0.36}, {"member": "Zr", "note": "Its own record lists a doubt. It counts from a metastable hydroxide, unlike some other steps on grafted hydroxides, so a difference from those can be that of their forms. In such a lowest product the bridging O usually keeps an H, and the graft can gain a further bond to the surface, which the value includes.", "r²SCAN+rVV10": 1.3, "HSE06-D3(BJ)": 1.19, "rev-vdW-DF2": 1.17, "RPBE": 0.82}], "agreement": {"margin": 0.03, "all methods but RPBE": {"on_each_member's_sign": {"agree": 3, "disagree": 0}, "on_each_pair's_order": {"agree": 3, "disagree": 0}}, "all methods": {"on_each_member's_sign": {"agree": 3, "disagree": 0}, "on_each_pair's_order": {"agree": 2, "disagree": 1}}, "HSE06-D3(BJ) against r²SCAN+rVV10": {"on_each_member's_sign": {"agree": 3, "disagree": 0}, "on_each_pair's_order": {"agree": 3, "disagree": 0}, "mean_difference": -0.0167, "mean_absolute_difference_as_percent_of_the_mean_size": 7.2, "mean_absolute_difference_in_changes_between_members_as_percent_of_their_mean_size": 17.2}, "rev-vdW-DF2 against r²SCAN+rVV10": {"on_each_member's_sign": {"agree": 3, "disagree": 0}, "on_each_pair's_order": {"agree": 3, "disagree": 0}, "mean_difference": -0.0933, "mean_absolute_difference_as_percent_of_the_mean_size": 11.9, "mean_absolute_difference_in_changes_between_members_as_percent_of_their_mean_size": 10.1}, "RPBE against r²SCAN+rVV10": {"on_each_member's_sign": {"agree": 3, "disagree": 0}, "on_each_pair's_order": {"agree": 2, "disagree": 1}, "mean_difference": -0.183, "mean_absolute_difference_as_percent_of_the_mean_size": 50.4, "mean_absolute_difference_in_changes_between_members_as_percent_of_their_mean_size": 80.8}}}, {"quantity": "the saddle's energy from the gas, in eV", "methods_and_checks": ["Plane-wave PAW DFT on slabs in VASP 6.6.1, with no zero-point terms. A learned potential proposed the structures, r²SCAN+rVV10 converged them, and any other method is a single point on those. This sort of step missed our check against measurements. Against 4 measured apparent activation energies, of silanes with silica's OH and of water with Al–CH₃, with zero-point terms added, r²SCAN+rVV10 was off by 0.27 eV on average (31% of their mean size), and too low in 2. On the same structures the error was 0.26 eV (30%) in HSE06-D3(BJ), 0.28 eV (33%) in rev-vdW-DF2, 0.48 eV (56%) in RPBE. Of 5 differences over 0.3 eV between those cases, r²SCAN+rVV10 had the right sign in 3, and was off by 0.45 eV (55%) on average. One reference was measured in supercritical CO₂, and one is our slope through two measured rates. No barrier of a metal precursor, or on a nitride, was checked. As a rough test of energies, one molecule's ligand exchanges in r²SCAN+rVV10 released this share of a whole cycle's measured heat, which includes the film's condensation: 72% for Al₂O₃. These checks, and any counts of repeated searches, are from calculations in our DFT code, another code. On our DFT code's structures for 81 cases, VASP's barriers and energies differed from that code's by a mean 0.016 eV in r²SCAN+rVV10 (1.4% of their mean size), by 0.009 eV or less in HSE06-D3(BJ) and RPBE (under 1%), and by 0.031 eV in rev-vdW-DF2 (3%). In the 38 quickest of 64 cases that were repeated whole, r²SCAN+rVV10's values differed by a median 0.013 eV (1%). But three of those searches ended with another path or site, and had values up to fourfold, or 1.5 eV, apart. RPBE has no dispersion term, so can put a state that dispersion binds, as it does a large adsorbed molecule, far too high. The methods' agreement is therefore also counted without it."], "members": [{"member": "Si", "note": "Its own record lists a doubt. It counts from a metastable hydroxide, unlike some other steps on grafted hydroxides, so a difference from those can be that of their forms.", "r²SCAN+rVV10": -0.19, "HSE06-D3(BJ)": -0.21, "rev-vdW-DF2": -0.18, "RPBE": 0.63}, {"member": "Ti", "note": "Its own record lists a doubt. It counts from a metastable hydroxide, unlike some other steps on grafted hydroxides, so a difference from those can be that of their forms. In such a lowest product the bridging O usually keeps an H, and the graft can gain a further bond to the surface, which the value includes.", "r²SCAN+rVV10": -0.43, "HSE06-D3(BJ)": -0.44, "rev-vdW-DF2": -0.34, "RPBE": 0.36}, {"member": "Zr", "note": "Its own record lists a doubt. It counts from a metastable hydroxide, unlike some other steps on grafted hydroxides, so a difference from those can be that of their forms. In such a lowest product the bridging O usually keeps an H, and the graft can gain a further bond to the surface, which the value includes.", "r²SCAN+rVV10": -0.72, "HSE06-D3(BJ)": -0.76, "rev-vdW-DF2": -0.59, "RPBE": 0.44}], "agreement": {"margin": 0.03, "all methods but RPBE": {"on_each_member's_sign": {"agree": 3, "disagree": 0}, "on_each_pair's_order": {"agree": 3, "disagree": 0}}, "all methods": {"on_each_member's_sign": {"agree": 0, "disagree": 3}, "on_each_pair's_order": {"agree": 2, "disagree": 1}}, "HSE06-D3(BJ) against r²SCAN+rVV10": {"on_each_member's_sign": {"agree": 3, "disagree": 0}, "on_each_pair's_order": {"agree": 3, "disagree": 0}, "mean_difference": -0.0233, "mean_absolute_difference_as_percent_of_the_mean_size": 5.2, "mean_absolute_difference_in_changes_between_members_as_percent_of_their_mean_size": 5.7}, "rev-vdW-DF2 against r²SCAN+rVV10": {"on_each_member's_sign": {"agree": 3, "disagree": 0}, "on_each_pair's_order": {"agree": 3, "disagree": 0}, "mean_difference": 0.0767, "mean_absolute_difference_as_percent_of_the_mean_size": 17.2, "mean_absolute_difference_in_changes_between_members_as_percent_of_their_mean_size": 22.6}, "RPBE against r²SCAN+rVV10": {"on_each_member's_sign": {"agree": 0, "disagree": 3}, "on_each_pair's_order": {"agree": 2, "disagree": 1}, "mean_difference": 0.923, "mean_absolute_difference_as_percent_of_the_mean_size": 206.7, "mean_absolute_difference_in_changes_between_members_as_percent_of_their_mean_size": 69.8}}}, {"quantity": "the adsorption energy, in eV", "methods_and_checks": ["Plane-wave PAW DFT on slabs in VASP 6.6.1, with no zero-point terms. A learned potential proposed the structures, r²SCAN+rVV10 converged them, and any other method is a single point on those. This sort of step missed our check against measurements. Against 4 measured apparent activation energies, of silanes with silica's OH and of water with Al–CH₃, with zero-point terms added, r²SCAN+rVV10 was off by 0.27 eV on average (31% of their mean size), and too low in 2. On the same structures the error was 0.26 eV (30%) in HSE06-D3(BJ), 0.28 eV (33%) in rev-vdW-DF2, 0.48 eV (56%) in RPBE. Of 5 differences over 0.3 eV between those cases, r²SCAN+rVV10 had the right sign in 3, and was off by 0.45 eV (55%) on average. One reference was measured in supercritical CO₂, and one is our slope through two measured rates. No barrier of a metal precursor, or on a nitride, was checked. As a rough test of energies, one molecule's ligand exchanges in r²SCAN+rVV10 released this share of a whole cycle's measured heat, which includes the film's condensation: 72% for Al₂O₃. These checks, and any counts of repeated searches, are from calculations in our DFT code, another code. On our DFT code's structures for 81 cases, VASP's barriers and energies differed from that code's by a mean 0.016 eV in r²SCAN+rVV10 (1.4% of their mean size), by 0.009 eV or less in HSE06-D3(BJ) and RPBE (under 1%), and by 0.031 eV in rev-vdW-DF2 (3%). In the 38 quickest of 64 cases that were repeated whole, r²SCAN+rVV10's values differed by a median 0.013 eV (1%). But three of those searches ended with another path or site, and had values up to fourfold, or 1.5 eV, apart. RPBE has no dispersion term, so can put a state that dispersion binds, as it does a large adsorbed molecule, far too high. The methods' agreement is therefore also counted without it."], "members": [{"member": "Si", "note": "Its own record lists a doubt. It counts from a metastable hydroxide, unlike some other steps on grafted hydroxides, so a difference from those can be that of their forms.", "r²SCAN+rVV10": -0.5, "HSE06-D3(BJ)": -0.58, "rev-vdW-DF2": -0.46, "RPBE": 0.22}, {"member": "Ti", "note": "Its own record lists a doubt. It counts from a metastable hydroxide, unlike some other steps on grafted hydroxides, so a difference from those can be that of their forms. In such a lowest product the bridging O usually keeps an H, and the graft can gain a further bond to the surface, which the value includes.", "r²SCAN+rVV10": -1.17, "HSE06-D3(BJ)": -1.19, "rev-vdW-DF2": -0.97, "RPBE": 0.16}, {"member": "Zr", "note": "Its own record lists a doubt. It counts from a metastable hydroxide, unlike some other steps on grafted hydroxides, so a difference from those can be that of their forms. In such a lowest product the bridging O usually keeps an H, and the graft can gain a further bond to the surface, which the value includes.", "r²SCAN+rVV10": -1.79, "HSE06-D3(BJ)": -1.81, "rev-vdW-DF2": -1.57, "RPBE": -0.38}], "agreement": {"margin": 0.03, "all methods but RPBE": {"on_each_member's_sign": {"agree": 3, "disagree": 0}, "on_each_pair's_order": {"agree": 3, "disagree": 0}}, "all methods": {"on_each_member's_sign": {"agree": 1, "disagree": 2}, "on_each_pair's_order": {"agree": 3, "disagree": 0}}, "HSE06-D3(BJ) against r²SCAN+rVV10": {"on_each_member's_sign": {"agree": 3, "disagree": 0}, "on_each_pair's_order": {"agree": 3, "disagree": 0}, "mean_difference": -0.04, "mean_absolute_difference_as_percent_of_the_mean_size": 3.5, "mean_absolute_difference_in_changes_between_members_as_percent_of_their_mean_size": 4.7}, "rev-vdW-DF2 against r²SCAN+rVV10": {"on_each_member's_sign": {"agree": 3, "disagree": 0}, "on_each_pair's_order": {"agree": 3, "disagree": 0}, "mean_difference": 0.153, "mean_absolute_difference_as_percent_of_the_mean_size": 13.3, "mean_absolute_difference_in_changes_between_members_as_percent_of_their_mean_size": 14.0}, "RPBE against r²SCAN+rVV10": {"on_each_member's_sign": {"agree": 1, "disagree": 2}, "on_each_pair's_order": {"agree": 3, "disagree": 0}, "mean_difference": 1.15, "mean_absolute_difference_as_percent_of_the_mean_size": 100.0, "mean_absolute_difference_in_changes_between_members_as_percent_of_their_mean_size": 53.5}}}, {"quantity": "the reaction energy, in eV", "methods_and_checks": ["Plane-wave PAW DFT on slabs in VASP 6.6.1, with no zero-point terms. A learned potential proposed the structures, r²SCAN+rVV10 converged them, and any other method is a single point on those. This sort of step missed our check against measurements. Against 4 measured apparent activation energies, of silanes with silica's OH and of water with Al–CH₃, with zero-point terms added, r²SCAN+rVV10 was off by 0.27 eV on average (31% of their mean size), and too low in 2. On the same structures the error was 0.26 eV (30%) in HSE06-D3(BJ), 0.28 eV (33%) in rev-vdW-DF2, 0.48 eV (56%) in RPBE. Of 5 differences over 0.3 eV between those cases, r²SCAN+rVV10 had the right sign in 3, and was off by 0.45 eV (55%) on average. One reference was measured in supercritical CO₂, and one is our slope through two measured rates. No barrier of a metal precursor, or on a nitride, was checked. As a rough test of energies, one molecule's ligand exchanges in r²SCAN+rVV10 released this share of a whole cycle's measured heat, which includes the film's condensation: 72% for Al₂O₃. These checks, and any counts of repeated searches, are from calculations in our DFT code, another code. On our DFT code's structures for 81 cases, VASP's barriers and energies differed from that code's by a mean 0.016 eV in r²SCAN+rVV10 (1.4% of their mean size), by 0.009 eV or less in HSE06-D3(BJ) and RPBE (under 1%), and by 0.031 eV in rev-vdW-DF2 (3%). In the 38 quickest of 64 cases that were repeated whole, r²SCAN+rVV10's values differed by a median 0.013 eV (1%). But three of those searches ended with another path or site, and had values up to fourfold, or 1.5 eV, apart. RPBE has no dispersion term, so can put a state that dispersion binds, as it does a large adsorbed molecule, far too high. The methods' agreement is therefore also counted without it."], "members": [{"member": "Si", "note": "Its own record lists a doubt. It counts from a metastable hydroxide, unlike some other steps on grafted hydroxides, so a difference from those can be that of their forms.", "r²SCAN+rVV10": -0.79, "HSE06-D3(BJ)": -0.83, "rev-vdW-DF2": -0.71, "RPBE": -0.41}, {"member": "Ti", "note": "Its own record lists a doubt. It counts from a metastable hydroxide, unlike some other steps on grafted hydroxides, so a difference from those can be that of their forms. In such a lowest product the bridging O usually keeps an H, and the graft can gain a further bond to the surface, which the value includes.", "r²SCAN+rVV10": -0.66, "HSE06-D3(BJ)": -0.7, "rev-vdW-DF2": -0.54, "RPBE": -0.25}, {"member": "Zr", "note": "Its own record lists a doubt. It counts from a metastable hydroxide, unlike some other steps on grafted hydroxides, so a difference from those can be that of their forms. In such a lowest product the bridging O usually keeps an H, and the graft can gain a further bond to the surface, which the value includes.", "r²SCAN+rVV10": -0.98, "HSE06-D3(BJ)": -1.02, "rev-vdW-DF2": -0.86, "RPBE": -0.53}], "agreement": {"margin": 0.03, "all methods but RPBE": {"on_each_member's_sign": {"agree": 3, "disagree": 0}, "on_each_pair's_order": {"agree": 3, "disagree": 0}}, "all methods": {"on_each_member's_sign": {"agree": 3, "disagree": 0}, "on_each_pair's_order": {"agree": 3, "disagree": 0}}, "HSE06-D3(BJ) against r²SCAN+rVV10": {"on_each_member's_sign": {"agree": 3, "disagree": 0}, "on_each_pair's_order": {"agree": 3, "disagree": 0}, "mean_difference": -0.04, "mean_absolute_difference_as_percent_of_the_mean_size": 4.9, "mean_absolute_difference_in_changes_between_members_as_percent_of_their_mean_size": 0.0}, "rev-vdW-DF2 against r²SCAN+rVV10": {"on_each_member's_sign": {"agree": 3, "disagree": 0}, "on_each_pair's_order": {"agree": 3, "disagree": 0}, "mean_difference": 0.107, "mean_absolute_difference_as_percent_of_the_mean_size": 13.2, "mean_absolute_difference_in_changes_between_members_as_percent_of_their_mean_size": 12.5}, "RPBE against r²SCAN+rVV10": {"on_each_member's_sign": {"agree": 3, "disagree": 0}, "on_each_pair's_order": {"agree": 3, "disagree": 0}, "mean_difference": 0.413, "mean_absolute_difference_as_percent_of_the_mean_size": 51.0, "mean_absolute_difference_in_changes_between_members_as_percent_of_their_mean_size": 21.9}}}]}